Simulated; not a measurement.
{"material": "I4/mmm TiAl₃(101) on Im-3m Fe(110)", "family": "joints between two conductors", "design": {"substrate": "Fe", "film": "TiAl3", "fit": 1}, "method": "One abrupt interface between two stoichiometric slabs in vacuum, at 0 K, with the film strained to the substrate. Each crystal was relaxed beforehand in r²SCAN+rVV10 in VASP. The learned potential PET-MAD ranked its faces and endings, and with D3 chose the arrangement, and but for a ferromagnet set the film's thinning and inner displacements and each slab's far face, which DFT holds as they are. r²SCAN+rVV10 in our DFT code (PAW, 480 eV, dipole correction) relaxed up to 6 Å on each side of the interface, and the same atoms of each slab alone, for up to three pairs of endings. The values are those of the pair with the highest work of separation less what its two cuts cost in the potential.", "check_against_measurements": {"summary": "The works were compared with published values for 30 pairs. The 6 pairs of solid elements, whose values rest on estimated surface energies, were 0.27 J/m² off (root mean square), but the 24 of a metal on a carbide, nitride or boride, mostly measured as liquid drops and then raised by 28% (the median by which the solid metals' calculated surface energies exceed their liquids' measured surface tensions), were 1.3 J/m² too high on average, and their differences hardly beat predicting none (1.15 against 1.26 J/m²). The work functions of 41 faces, nearly all of elements, were 0.31 eV off, and 0.11 eV too low on average. Works between other compounds, and the distance, are unchecked. About a fifth of the library was added after this comparison: most of its magnets, ordered alloys and semimetals, every crystal of over 24 atoms, and those with Pr, Nd or a noble gas.", "properties": {"work of separation": {"bar": "missed, with an error in a change of 1.18 J/m², against a bar of 0.45 and 1.44 for predicting no change", "least_change_taken_as_resolved": "1.45 J/m²"}, "contact potential": {"bar": "missed, with an error in a change of 0.41 eV, against a bar of 0.30 and 0.82 for predicting no change", "least_change_taken_as_resolved": "0.45 eV"}}}, "known_limit": "Where a line on other endings gives only their values, their warnings weren't printed. Such an ending may have a field, charge in its bands, next to no gap or rearranged atoms, as about half of those in a test of junctions did.", "warnings": ["Nothing tests whether the two crystals would react, or whether this interface could be grown. Other faces, endings or oxygen contents can give very different values."], "substrate": {"formula": "Fe", "space_group": "Im-3m", "lattice_lengths_A": [2.855, 2.855, 2.855], "face": "(110)", "cells_in_the_ending": 1, "outer_planes_before_relaxing": "Fe, Fe at 2.0 Å", "bare_work_function_eV": 5.02}, "film": {"formula": "TiAl3", "space_group": "I4/mmm", "lattice_lengths_A": [3.816, 3.816, 8.548], "face": "(101)", "cells_in_the_ending": 1, "outer_planes_before_relaxing": "Al, Ti at 0.9 Å, Al at 1.7 Å, Al at 2.6 Å", "bare_work_function_eV": 4.47}, "fit": "2 cells of TiAl₃(101) on 6 of Fe(110), with [11-1] along [1-1-1], in 34.6 Å² and 68 atoms; the film is strained by +0.9% and −4.1% in the plane and +1.3% along its normal", "values": {"work_of_separation_J_per_m2": 4.11, "shortest_distance_across_A": 2.38, "contact_potential_eV": -0.54}, "standard_errors": {}, "definitions": {"work_of_separation_J_per_m2": "The energy to part the interface into two relaxed slabs, with the film still strained.", "shortest_distance_across_A": "The shortest distance between an atom of the substrate and one of the film.", "contact_potential_eV": "The film's work function less the substrate's, on the bare faces that join."}, "search": ["the learned potential PET-MAD, with D3's dispersion, relaxed 32 placings of 2 pairs of endings, and has a work of separation of 4.63 J/m² for this one", "TiAl₃ ends, before relaxing and in one cell of its face, in Al, Ti at 0.9 Å, Al at 1.7 Å, Al at 2.6 Å", "the potential has no spin, and was given Cr in place of Fe", "in the search, ferromagnetic Fe kept its bulk's structure throughout"], "other_endings": ["in the same DFT with TiAl₃ ending in Al, Al at 0.9 Å, Ti at 1.7 Å, Al at 2.6 Å, which ranks 0.61 J/m² behind: contact potential −1.07 eV and work of separation 3.51 J/m²"], "bonding": "shortest distance across 2.38 Å (Al–Fe, the film's atom first); contacts within 1.17 times their covalent radii and 0.7 Å of both atoms' shortest: Al–Fe 20.2 per nm² at 2.38–2.86 Å, Ti–Fe 17.4 per nm² at 2.62–3.03 Å", "structure": {"cell_A": [[4.945, 0.0, 0.0], [-2.472, 6.993, 0.0], [0.0, 0.0, 38.4]], "symbols": "Fe Fe Fe Fe Fe Fe Fe Fe Fe Fe Fe Fe Fe Fe Fe Fe Fe Fe Fe Fe Fe Fe Fe Fe Fe Fe Fe Fe Fe Fe Fe Fe Fe Fe Fe Fe Al Al Ti Al Al Al Ti Al Al Al Ti Al Al Al Ti Al Al Al Ti Al Al Al Ti Al Al Al Ti Al Al Al Ti Al", "substrate_atoms": 36, "positions_from_the_learned_potential_A": [[0.82, 1.17, 6.73], [0.0, 0.0, 8.74], [0.82, 1.17, 10.76], [0.0, 0.0, 12.78], [0.82, 1.17, 14.8], [0.0, 0.0, 16.82], [-0.0, 3.5, 6.73], [-0.82, 2.33, 8.74], [-0.0, 3.5, 10.76], [-0.82, 2.33, 12.78], [-0.0, 3.5, 14.8], [-0.82, 2.33, 16.82], [-0.82, 5.83, 6.73], [-1.65, 4.66, 8.74], [-0.82, 5.83, 10.76], [-1.65, 4.66, 12.78], [-0.82, 5.83, 14.8], [-1.65, 4.66, 16.82], [3.3, 1.17, 6.73], [2.47, -0.0, 8.74], [3.3, 1.17, 10.76], [2.47, -0.0, 12.78], [3.3, 1.17, 14.8], [2.47, -0.0, 16.82], [2.47, 3.5, 6.73], [1.65, 2.33, 8.74], [2.47, 3.5, 10.76], [1.65, 2.33, 12.78], [2.47, 3.5, 14.8], [1.65, 2.33, 16.82], [1.65, 5.83, 6.73], [0.82, 4.66, 8.74], [1.65, 5.83, 10.76], [0.82, 4.66, 12.78], [1.65, 5.83, 14.8], [0.82, 4.66, 16.82], [3.32, 3.76, 31.67], [1.09, 4.89, 30.92], [0.01, 2.42, 30.05], [2.53, 3.44, 29.15], [0.12, 4.46, 28.28], [2.65, 5.49, 27.4], [1.47, 3.01, 26.53], [-0.94, 4.02, 25.65], [1.58, 5.05, 24.77], [0.39, 2.57, 23.9], [2.93, 3.59, 23.01], [0.52, 4.57, 22.16], [-1.87, 5.62, 21.23], [1.85, 3.16, 20.38], [0.68, 0.73, 19.35], [1.96, 5.33, 18.81], [4.56, 0.26, 31.67], [2.33, 1.39, 30.92], [-1.23, 5.92, 30.05], [1.29, 6.94, 29.15], [1.36, 0.97, 28.28], [3.88, 1.99, 27.4], [0.24, 6.5, 26.53], [0.29, 0.52, 25.65], [2.81, 1.55, 24.77], [-0.84, 6.07, 23.89], [4.17, 0.09, 23.02], [1.74, 1.13, 22.15], [-0.66, 2.14, 21.25], [0.58, 6.62, 20.49], [-0.52, 4.07, 19.21], [3.16, 1.54, 18.81]], "relaxed_positions_A": [[0.82, 1.17, 6.73], [0.0, 0.0, 8.74], [0.82, 1.17, 10.76], [0.0, 0.01, 12.79], [0.83, 1.18, 14.84], [-0.06, 0.02, 16.86], [0.0, 3.5, 6.73], [-0.82, 2.33, 8.74], [0.0, 3.5, 10.76], [-0.84, 2.33, 12.78], [-0.02, 3.5, 14.75], [-0.74, 2.41, 16.75], [-0.82, 5.83, 6.73], [-1.65, 4.66, 8.74], [-0.82, 5.83, 10.76], [-1.65, 4.67, 12.77], [-0.82, 5.85, 14.78], [-1.64, 4.69, 16.77], [3.3, 1.17, 6.73], [2.47, 0.0, 8.74], [3.3, 1.17, 10.76], [2.47, 0.01, 12.78], [3.28, 1.17, 14.82], [2.39, -0.05, 16.92], [2.47, 3.5, 6.73], [1.65, 2.33, 8.74], [2.47, 3.5, 10.76], [1.64, 2.33, 12.79], [2.45, 3.49, 14.79], [1.68, 2.39, 17.0], [1.65, 5.83, 6.73], [0.82, 4.66, 8.74], [1.65, 5.83, 10.76], [0.83, 4.67, 12.76], [1.65, 5.85, 14.77], [0.77, 4.64, 16.67], [3.33, 3.71, 31.64], [1.1, 4.84, 30.89], [0.02, 2.37, 30.02], [2.54, 3.39, 29.12], [0.13, 4.41, 28.24], [2.65, 5.44, 27.37], [1.48, 2.96, 26.5], [-0.94, 3.97, 25.62], [1.59, 5.0, 24.74], [0.41, 2.52, 23.85], [2.94, 3.53, 22.95], [0.54, 4.51, 22.11], [-1.86, 5.55, 21.13], [1.87, 3.11, 20.26], [0.75, 0.64, 19.29], [1.91, 5.29, 18.67], [4.57, 0.21, 31.64], [2.34, 1.34, 30.89], [-1.22, 5.87, 30.02], [1.3, 6.88, 29.12], [1.36, 0.92, 28.24], [3.89, 1.94, 27.37], [0.24, 6.45, 26.5], [0.3, 0.47, 25.62], [2.82, 1.5, 24.74], [-0.83, 6.03, 23.83], [4.19, 0.03, 22.95], [1.76, 1.08, 22.09], [-0.62, 2.11, 21.15], [0.62, 6.58, 20.44], [-0.55, 4.04, 19.06], [3.27, 1.47, 18.72]], "largest_force_eV_per_A": 0.047}, "run_times": ["structure search with the learned potential PET-MAD and D3 (68 atoms): 82 s on 16 vCPUs (AMD EPYC).", "r²SCAN+rVV10 relaxation of a slab in our DFT code, 5 runs (32 to 68 atoms): 23 to 615 s each on 16 vCPUs (AMD EPYC, Intel Xeon).", "r²SCAN+rVV10 single point of a slab in our DFT code, 5 runs (32 to 68 atoms): 13 to 885 s each on 16 vCPUs (AMD EPYC, Intel Xeon)."]}